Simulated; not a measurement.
{"formula": "Sc0.875Mo0.125N", "space_group": "Fm-3m", "property": "random alloy", "of": {"alloy": "Sc1-xMoxN", "x": 0.125}, "method": {"name": "r²SCAN on a special quasirandom cell of 64 atoms, at 0 K and without the entropy of mixing; the gap is HSE06's without spin–orbit coupling, from that cell's highest filled level to its lowest empty one", "program": "The DFT code, and icet 4.0 for the arrangement", "known_error": "In our one test on a magnet of a 4d or 5d metal HSE06's gap was about 2 eV wider than the measured one, and in 44 magnetic insulators of 3d metals it missed by 0.7 eV on average."}, "notes": ["The gap is that of one small arrangement, whose outermost levels may lie on a few atoms, so it can differ in a larger cell.", "The cell's spins were started in the antiferromagnetic order that was found for MoN. No other start was tried, so a lower state may exist, and a real alloy's spins may be disordered. The mixing energy is taken from each end member's own lowest state, which for ScN has no moments.", "Without a U, r²SCAN's gap in a compound with moments on an open d shell can be several times too narrow, or missing.", "HSE06 can hold up the moments of an open d shell, and open a false gap in a compound that is really a metal, or make a real gap far too wide.", "r²SCAN can choose the wrong magnetic order for an end member, or give one to a crystal that really has none.", "The cell holds only 4 Mo atoms, so it is a rough stand-in for a random alloy.", "The distances are means over each shared site's 6 nearest atoms.", "The formation energy is relative to hcp Sc (ferromagnetic in r²SCAN, unlike the real metal; the moments lower that metal by about 40 meV per Sc atom), bcc Mo and N₂ molecules."], "caution": "Some of these results are doubtful; see the notes after them.", "structure": {"cell": {"a": 4.466}, "sites": [[{"Sc": 0.875, "Mo": 0.125}, "4a", 0, 0, 0], ["N", "4b", 0.5, 0.5, 0.5]], "relaxed_in": "r²SCAN", "starting_structure": "one between the relaxed ScN and MoN, both begun in the structure of ScN, which is a measured one from the Crystallography Open Database"}, "values": {"band_gap_eV": 0.66, "mixing_energy_meV_per_atom": -58.3, "interaction_parameter_eV_per_shared_site": -1.066, "formation_energy_eV_per_atom": -1.98, "net_spin_moment_μB_per_atom": 0.0, "mean_sizes_of_spin_moments_in_atomic_spheres_μB": {"Mo": 0.91}, "density_g_per_cm3": 4.87, "volume_Å3_per_atom": 11.13, "volume_above_vegards_law_percent": -1.0, "mean_nearest_neighbour_distances_Å": {"Sc–N": 2.23, "Mo–N": 2.22}}, "ground_state": {"method": "r²SCAN", "program": "dft", "energy_above_hull_meV_per_atom": 0}, "notes_on_the_results": {"notes": ["Those differ slightly, which adds to the error of any difference between the runs, and can by itself fail a check.", "By a learned potential, MoN would distort in this structure and gain 237 meV per atom. Its energy and volume leave that out, while the alloy's cell was free to distort, so the mixing energy may be too low, and the departure from Vegard's law may be the distortion's.", "Among measured and predicted phases the hull is of ScN (Fm-3m) and Sc3MoN4 (P2/c), and lies 57 meV per atom below the end members in this structure, from which the mixing energy is taken. The alloy lies below that hull.", "Of its spins, 1 of the 4 on Mo ended reversed.", "The structure is the supercell's average, in ScN's symmetry, and the atoms lie up to 0.13 Å from its sites. A learned potential took the relaxation's first steps, and DFT finished it."]}, "run_times": {"this_property": ["r²SCAN single point, 5 runs (2 atoms): from 2 s (7×7×7 k-mesh, spin-polarised) to 2 s (8×8×8 k-mesh, light settings) on 4 vCPUs (AMD EPYC), summing to 10 s.", "r²SCAN relaxation (2 atoms, 9×9×9 k-mesh, 4 steps): 2 s on 4 vCPUs (AMD EPYC).", "r²SCAN single point with band energies, 2 runs (2 atoms, 10×10×10 k-mesh): 2 s (bands at 12 k-points) and 3 s (bands at 177 k-points) on 4 vCPUs (AMD EPYC).", "The learned potential PET-MAD, first guess at the structure, which DFT may not use (2 atoms): 14 s on 4 vCPUs (AMD EPYC).", "r²SCAN single point, 8 runs: from 2 s (2 atoms, 432 k-points, spin-polarised) to 6 s (4 atoms, 1,372 k-points, spin-polarised, light settings) on 4 vCPUs (Intel Xeon), summing to 32 s.", "r²SCAN single point (64 atoms, 120 k-points, spin-polarised): 7.3 min on 16 vCPUs (Intel Xeon).", "r²SCAN relaxation, 8 runs: from 6 s (2 atoms, 16×16×16 k-mesh, spin-polarised, 4 steps) to 13 s (2 atoms, 22×22×22 k-mesh, spin-polarised, 4 steps) on 4 vCPUs (Intel Xeon), summing to 68 s.", "r²SCAN relaxation (4 atoms, 4,950 k-points, spin-polarised, 6 steps): 12 s on 16 vCPUs (Intel Xeon).", "r²SCAN single point with band energies, 4 runs (spin-polarised): from 7 s (4 atoms, 4,950 k-points, bands at 442 k-points) to 9.1 min (64 atoms, 120 k-points, bands at 142 k-points) on 16 vCPUs, summing to 22 min.", "The learned potential PET-OMat, relaxations of the shaken end members, with the choice of their supercell (64 atoms): 34 s on 4 vCPUs (Intel Xeon).", "icet and the learned potential PET-OMat, search for a special quasirandom structure, and its relaxation to start DFT from (64 atoms): 29 s on 4 vCPUs (Intel Xeon).", "r²SCAN relaxation (64 atoms, 72 k-points, spin-polarised, 7 steps): 45 min on 16 vCPUs (AMD EPYC).", "HSE06 single point with band energies, 2 runs (64 atoms, 8 k-points, spin-polarised): 4.0 min (bands at 7 k-points) and 7.1 min (bands at 5 k-points) on 32 vCPUs (Intel Xeon).", "PBEsol+U single point, 4 runs (64 atoms, 8 k-points, spin-polarised): 18 to 37 s each on 16 vCPUs, summing to 1.8 min.", "PBEsol+U search for the lowest filling of the orbitals (64 atoms, 8 k-points, spin-polarised, light settings): 1.7 min on 16 vCPUs (Intel Xeon).", "HSE06 single point (64 atoms, 8 k-points, spin-polarised): 2.5 min on 32 vCPUs (Intel Xeon).", "Together these used 28 vCPU-hours.", "Its runs, timed or not, include those on its pure end members."]}}